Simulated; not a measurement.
{"formula": "BeTe", "space_group": "F-43m", "property": "the elastic constants, and the bulk, shear and Young's moduli, in HSE06", "method": {"name": "small strains in HSE06, starting from the crystal as relaxed in HSE06", "program": "dft", "run_in": "HSE06", "as_run": ["The DFT code strained the relaxed crystal in HSE06. Its stresses are corrected for a coarse k-mesh by runs of r²SCAN."], "in_general": "The crystal is relaxed in HSE06, with D3 dispersion if its ground state is in HSE06+D3 or has layers, chains or molecules, and strained slightly along each independent direction, in its magnetic order. Each cell's atoms are relaxed on a coarse k-mesh, and r²SCAN's change of stress on a fine one corrects for that, except in magnetic, correlated or nearly gapless insulators. The moduli are Hill's means at 0 K. The DFT code relaxes the crystal and each strained cell's atoms, and gives the stresses. Our own scripts combine them and fit the constants."}, "notes": ["The DFT code strained the relaxed crystal in HSE06. Its stresses are corrected for a coarse k-mesh by runs of r²SCAN."], "values": {"bulk_modulus_in_HSE06_in_GPa": 60, "shear_modulus_in_HSE06_in_GPa": 44, "Young's_modulus_in_HSE06_in_GPa": 106}, "structure": {"cell": {"a": 5.634}, "sites": [["Be", "4a", 0, 0, 0], ["Te", "4c", 0.25, 0.25, 0.25]], "relaxed_in": "HSE06", "starting_structure": "a calculated one from the Materials Project"}, "notes_on_the_results": {"notes": ["Elastic constants in GPa (atoms relaxed under strains of about 1%): C₁₁ = 104, C₁₂ = 38.5, C₄₄ = 53.2.", "A polycrystal, by Hill's mean: bulk modulus 60.3 GPa, shear modulus 43.7 GPa, Young's modulus 106 GPa, Poisson's ratio 0.21.", "Held at the hybrid's lattice and not its own, and with its atoms relaxed, r²SCAN gives a bulk modulus of 62.2 GPa and a shear modulus of 43.5 GPa."]}, "run_times": {"this_calculation": ["r²SCAN relaxation in a fixed cell for the elastic constants, 3 runs (2 atoms, 432 k-points): from 2 s (1 step) to 10 s (3 steps) on 4 vCPUs (Intel Xeon), summing to 18 s.", "HSE06 relaxation in a fixed cell for the elastic constants, 2 runs (2 atoms, 5×5×5 k-mesh, 1 step): 5 to 12 s each on 16 vCPUs.", "r²SCAN single point for the elastic constants, 4 runs (2 atoms): from 2 s (432 k-points) to 4 s (5×5×5 k-mesh) on 4 vCPUs (Intel Xeon), summing to 12 s.", "Together these used 6.5 vCPU-minutes."]}}